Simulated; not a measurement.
{"formula": "Rb2SeBr6", "space_group": "Fm-3m", "property": "band gap", "method": {"name": "HSE06, without phonons or spin–orbit coupling, but for the values that name the coupling", "program": "dft", "known_error": "In our tests on 150 semiconductors to which it gave 1 to 4 eV, HSE06 missed the measured gap by 0.3 eV on average, and was up to about 1 eV too narrow in ionic ones."}, "notes": ["The change that spin–orbit coupling makes to the gap is from HSE06 made self-consistent with it.", "In our tests on 16 gaps under 4 eV, HSE06 with the coupling was 0.2 eV narrower than measured on average, and it can be 1 eV narrower in an ionic crystal."], "values": {"band_gap_eV": 2.34, "gap_type": "indirect", "valence_top_at": "W", "conduction_bottom_at": "L", "least_direct_gap_eV": 2.68, "least_direct_gap_at": "L", "band_gap_with_spin_orbit_eV": 2.28, "least_direct_gap_with_spin_orbit_eV": 2.55}, "structure": {"cell": {"a": 10.466}, "sites": [["Rb", "8c", 0.25, 0.25, 0.25], ["Se", "4a", 0, 0, 0], ["Br", "24e", 0.2464, 0, 0]], "relaxed_in": "r²SCAN+rVV10", "starting_structure": "a calculated one, made by putting other elements into a structure from the Materials Project or the Crystallography Open Database and relaxing it with the learned potential PET-OMat"}, "ground_state": {"method": "r²SCAN+rVV10", "program": "dft", "energy_above_hull_meV_per_atom": 0, "band_gap_eV": 1.83, "magnetic_order": "none"}, "notes_on_the_results": {"notes": ["The remaining notes are on the crystal's structure and ground state.", "The crystal's relaxation began in space group I4/m with 9 atoms in the primitive cell, and ended within 0.03 Å of the higher symmetry of space group Fm-3m."]}, "run_times": {"this_property": ["HSE06 single point with band energies (9 atoms, 3×3×3 k-mesh, bands at 5 k-points): 11 s on 16 vCPUs (Intel Xeon).", "r²SCAN+SOC single point with band energies (9 atoms, 3×3×3 k-mesh, with a search for the band edges over many further k-points): 6 s on 16 vCPUs (Intel Xeon).", "HSE06+SOC single point with band energies (9 atoms, 3×3×3 k-mesh, bands at 2 k-points): 63 s on 16 vCPUs (Intel Xeon).", "r²SCAN single point, 2 runs (9 atoms): 6 s (3×3×3 k-mesh) and 9 s (5×5×5 k-mesh) on 4 vCPUs (Intel Xeon).", "r²SCAN single point with band energies, 2 runs (9 atoms, 3×3×3 k-mesh): 18 s (bands at 54 k-points) and 19 s (bands at 37 k-points) on 4 vCPUs (Intel Xeon).", "Together these used 25 vCPU-minutes."]}}